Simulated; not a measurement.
{"formula": "Hf6ZnSn2", "space_group": "P-62m", "property": "Bader charges", "method": {"name": "r²SCAN, with Bader's analysis of the density", "program": "our DFT code", "known_error": "In our tests on over 100 crystals, our DFT code's and VASP's mean charges of an element differed by 0.01 e in the median, and by about 0.3 e at most, in perchlorates, where our DFT code's match a calculation with all the electrons."}, "notes": ["A Bader charge is not an oxidation state: in a salt it's usually smaller, and in an alloy it also counts how the atoms share the space.", "Our own script averages the atoms' charges, and gives any maximum of the density on a bond between two like atoms of a non-metal or metalloid to those atoms.", "Electrons between the atoms, as in an electride, count as an atom's unless the density has a maximum there.", "The values leave out spin–orbit coupling."], "structure": {"cell": {"a": 7.669, "c": 3.75}, "sites": [["Hf", "3f", 0.3969, 0, 0], ["Hf", "3g", 0.7535, 0, 0.5], ["Zn", "1a", 0, 0, 0], ["Sn", "2d", "1/3", "2/3", 0.5]], "relaxed_in": "r²SCAN", "starting_structure": "a calculated one from the Alexandria database"}, "values": {"mean_charges_e": {"Hf": 0.93, "Zn": -1.93, "Sn": -1.81}, "mean_basin_volumes_Å3": {"Hf": 18.5, "Zn": 21.2, "Sn": 29.4}}, "ground_state": {"method": "r²SCAN", "program": "our DFT code", "energy_above_hull_meV_per_atom": 0, "magnetic_order": "none"}, "run_times": {"this_property": ["Our DFT code, r²SCAN single point with Bader charges (9 atoms, 637 k-points): 54 s on 4 vCPUs (AMD EPYC)."]}}